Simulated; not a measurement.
{"formula": "LaCdAsO", "space_group": "P4/nmm", "property": "spin–orbit splittings at the band edges", "method": {"name": "r²SCAN with spin–orbit coupling", "program": "dft", "known_error": "In our tests on 11 semiconductors with no atom heavier than tellurium, r²SCAN's split-off energies were typically 5% under the measured ones (in Carrier and Wei, arXiv:cond-mat/0403409), while its gaps are usually too narrow, and its spin splittings have had only one test against measurement (Sakano et al., arXiv:1205.3005)."}, "notes": ["The bands, and so the gap, were made self-consistent with spin–orbit coupling, with no atom moved.", "The crystal has an inversion, which with time reversal keeps every level twofold, so no band's spins are split.", "The remaining notes are on the crystal's structure and ground state.", "The gap in r²SCAN is typically 20 to 30% too narrow, by our tests."], "values": {"r²SCAN_gap_without_the_coupling_eV": 1.59, "r²SCAN_gap_with_the_coupling_eV": 1.49, "valence_top_at": "Γ", "conduction_bottom_at": "Γ", "valence_spin_splitting_meV": 0, "valence_spin_splitting_coefficient_α_eV_Å": 0, "conduction_spin_splitting_meV": 0, "conduction_spin_splitting_coefficient_α_eV_Å": 0}, "structure": {"origin_choice": 2, "cell": {"a": 4.229, "c": 9.303}, "sites": [["La", "2c", 0.25, 0.25, 0.3758], ["Cd", "2a", 0.75, 0.25, 0], ["As", "2c", 0.25, 0.25, 0.8095], ["O", "2b", 0.75, 0.25, 0.5]], "relaxed_in": "r²SCAN", "starting_structure": "a calculated one, made by putting other elements into a structure from the Materials Project or the Crystallography Open Database and relaxing it with the learned potential PET-OMat"}, "ground_state": {"method": "r²SCAN", "program": "dft", "energy_above_hull_meV_per_atom": 0, "magnetic_order": "none"}, "notes_on_the_results": {"notes": ["Without the coupling, neither edge is a threefold level that lies clear of the other bands, so no split-off energy is given."]}, "run_times": {"this_property": ["r²SCAN+SOC single point with band energies (8 atoms, 64 k-points, with a search for the band edges over many further k-points): 15 s on 16 vCPUs (Intel Xeon)."]}}